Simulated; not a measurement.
{"formula": "Ti4CN", "space_group": "P2_1/c", "property": "orbital make-up of the electronic states", "method": {"name": "r²SCAN, with Löwdin's projections of the states", "program": "our DFT code", "known_error": "In our tests on 61 crystals, our DFT code and VASP agreed within 0.05 eV on a centre and 1 point on a share nine times in ten, but another choice of orbitals often changes a share by 10 to 60% of itself, and typically moves a centre by 0.1 eV, or by 0.3 for an early metal's d and 0.7 for a metal's p."}, "notes": ["Our DFT code projects the states on free atoms' orbitals, made orthogonal by Löwdin's method, and our own script averages over energy, so counts and shares are approximate.", "A shell's centre is the mean energy of the middle 80% of its filled states, over all its element's atoms, and its marks are the means around their 10% and 90% points. Its count includes its share of the bonds, so a formally empty shell has one too.", "What a shell has below the lowest energy that is counted, as in the 2s bands of N, O and F, is left out, so its count can be short.", "Energies are from the Fermi level, and states are counted down to −12 eV. A shell may have gaps between its marks, so its centre is a mean and needn't be a level. Weight in a distant band can pull a mark far out, and the centre too.", "Densities of states are of both spins, and are converged to about 5%, except beside narrow peaks and in dips. Those at the Fermi level are averaged over about 0.1 eV, so beside a steep edge they take in its tail.", "The rest of the states lies in shells that aren't named, such as most elements' outer s, or in no orbital, as between the atoms. Most metals' empty p shells aren't projected on, so their neighbours' counts and shares take in part of that weight."], "values": {"filled_shells": {"Ti 3d": {"electrons_per_atom": 2.8, "centre_eV": -1.91, "lower_mark_eV": -5.5, "upper_mark_eV": -0.3}, "C 2p": {"electrons_per_atom": 3.4, "centre_eV": -3.46, "lower_mark_eV": -4.8, "upper_mark_eV": -2.3}, "N 2p": {"electrons_per_atom": 4.2, "centre_eV": -5.18, "lower_mark_eV": -6.0, "upper_mark_eV": -3.6}}, "states_at_the_fermi_level_per_eV_per_atom": 0.53, "mean_states_per_eV_per_atom_in_ranges_from_the_fermi_level": {"−1.5 to 0 eV": 0.87, "−0.3 to 0 eV": 0.61, "0 to 0.3 eV": 0.43, "0 to 1.5 eV": 0.61}, "shares_at_the_fermi_level_percent": {"Ti 3d": 91, "C 2p": 2, "N 2p": 1, "the rest": 6}, "states_at_the_fermi_level_per_eV_per_atom_of_its_element": {"Ti 3d": 0.72, "C 2p": 0.056, "N 2p": 0.042}}, "structure": {"cell": {"a": 5.85, "b": 4.971, "c": 5.851, "beta": 116.53}, "sites": [["Ti", "4e", 0.1537, 0.2013, 0.3551], ["Ti", "4e", 0.3562, 0.7019, 0.6529], ["C", "2a", 0, 0, 0], ["N", "2d", 0.5, 0, 0.5]], "relaxed_in": "r²SCAN", "starting_structure": "a calculated one from the Alexandria database"}, "ground_state": {"method": "r²SCAN", "program": "our DFT code", "energy_above_hull_meV_per_atom": 0, "magnetic_order": "none"}, "notes_on_the_results": {"notes": ["Within 1.5 eV of the Fermi level the density of states, per eV and atom and averaged over about 0.1 eV, is highest (1.43) at −0.95 eV. It stays above half of that from −1.38 to −0.63 eV. Within 1.5 eV of the Fermi level it is lowest (0.39) at +0.25 eV."]}, "run_times": {"this_property": ["Our DFT code, r²SCAN single point with density of states (12 atoms, 7×7×7 k-mesh, 13×13×13 k-mesh for the density of states): 31 s on 16 vCPUs (AMD EPYC)."]}}